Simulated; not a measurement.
{"formula": "TiCrGe", "space_group": "P-62m", "property": "Bader charges", "method": {"name": "r²SCAN, with Bader's analysis of the density", "program": "our DFT code", "known_error": "In our tests on over 100 crystals, our DFT code's and VASP's mean charges of an element differed by 0.01 e in the median, and by about 0.3 e at most, in perchlorates, where our DFT code's match a calculation with all the electrons."}, "notes": ["Sites are numbered by element in the order of the structure's list, and are given only where an element's atoms differ by 0.05 e or more.", "A Bader charge is not an oxidation state: in a salt it's usually smaller, and in an alloy it also counts how the atoms share the space.", "Our own script averages the atoms' charges, and gives any maximum of the density on a bond between two like atoms of a non-metal or metalloid to those atoms.", "Electrons between the atoms, as in an electride, count as an atom's unless the density has a maximum there.", "The remaining notes are on the crystal's structure and ground state.", "r²SCAN puts the magnetic metals Cr, Fe and Co too low in energy beside many of their compounds, so one that has been made can seem unstable, most of all where that element is among its competing phases.", "r²SCAN can give a metal moments that are too large, or that the real one lacks, and can choose the wrong order."], "structure": {"cell": {"a": 6.636, "c": 3.554}, "sites": [["Ti", "3f", 0.4109, 0, 0], ["Cr", "3g", 0.749, 0, 0.5], ["Ge", "1a", 0, 0, 0], ["Ge", "2d", "1/3", "2/3", 0.5]], "relaxed_in": "r²SCAN", "starting_structure": "a calculated one from the Open Quantum Materials Database"}, "values": {"mean_charges_e": {"Ti": 1.26, "Cr": 0.29, "Ge": -1.55}, "charges_of_unlike_sites_e": {"Ge1": -1.42, "Ge2": -1.62}, "mean_basin_volumes_Å3": {"Ti": 11.2, "Cr": 13.4, "Ge": 20.6}}, "ground_state": {"method": "r²SCAN", "program": "our DFT code", "energy_above_hull_meV_per_atom": 8, "magnetic_order": "ferrimagnetic"}, "run_times": {"this_property": ["Our DFT code, r²SCAN single point with Bader charges (9 atoms, 896 k-points, spin-polarised): 2.2 min on 4 vCPUs (AMD EPYC)."]}}